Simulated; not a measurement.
{"formula": "Ir7Pt", "space_group": "Fm-3m", "property": "relaxed structure and formation energy", "method": {"name": "r²SCAN", "program": "dft", "known_error": "On alloys and other crystals with few anions or none in our tests, it missed measured formation enthalpies by 0.05 eV per atom and volumes by 1.5% on average. Its competing phases and elements may have used any of our builds. Put on one zero, their energies agreed within 0.13 meV per atom in nine of ten, but about one magnetic run in fifty ended in another state."}, "notes": ["A learned potential took the relaxation's first steps, and DFT finished it. No distortion of lower symmetry was looked for, except any that an order of spins or orbitals brings, so the crystal may be unstable against one.", "The values with spin–orbit coupling rest on a further run, with no atom moved. All the others leave it out.", "The hull is built from a list of measured and predicted phases of these elements, in the same method. Most of those were relaxed by a learned potential and then loosely by DFT, which in a few left the potential's cell as it was.", "In our tests the cohesive energies of 22 transition metals missed by 0.4 eV per atom on average, and a compound carries its elements' errors in proportion.", "The states at the Fermi level are averaged over about 0.1 eV.", "A label such as Ir1 counts that element's sites, in the structure's order.", "The formation energy is relative to fcc Ir and fcc Pt.", "Our list of phases has no other structure of this formula, so none was compared."], "values": {"formation_energy_eV_per_atom": 0.053, "energy_above_hull_meV_per_atom": 53, "cohesive_energy_eV_per_atom": 6.89, "band_gap_eV": 0.0, "states_at_fermi_level_per_eV_per_atom": 1.0, "unenhanced_sommerfeld_coefficient_mJ_per_K2_per_mol_of_atoms": 2.36, "density_g_per_cm3": 22.32, "volume_Å3_per_atom": 14.32, "magnetic_order": "none", "formation_energy_with_spin_orbit_eV_per_atom": 0.052, "band_gap_with_spin_orbit_eV": 0.0, "states_at_fermi_level_with_spin_orbit_per_eV_per_atom": 1.02, "dimensions_of_bonding": 3, "is_polar": false, "nearest_neighbours_Å": {"Ir–Ir": 2.73, "Ir–Pt": 2.73}, "neighbours": {"Ir1": "12 Ir at 2.73 Å [cuboctahedron]", "Ir2": "10 Ir at 2.73 Å and 2 Pt at 2.73 Å [cuboctahedron]", "Pt": "12 Ir at 2.73 Å [cuboctahedron]"}, "lowest_mixture_of_other_formulas": [{"formula": "Ir", "share_of_atoms": 0.875}, {"formula": "Pt", "share_of_atoms": 0.125}], "energy_above_that_mixture_meV_per_atom": 53}, "structure": {"cell": {"a": 7.71}, "sites": [["Ir", "4a", 0, 0, 0], ["Ir", "24d", 0, 0.25, 0.25], ["Pt", "4b", 0.5, 0.5, 0.5]], "relaxed_in": "r²SCAN", "before_relaxation": {"source": "a calculated one from the Alexandria database", "space_group": "Fm-3m", "cell": {"a": 7.772}, "sites": [["Ir", "4a", 0, 0, 0], ["Ir", "24d", 0, 0.25, 0.25], ["Pt", "4b", 0.5, 0.5, 0.5]]}}, "notes_on_the_results": {"notes": ["No lower state came from starting with parallel or opposed spins. The first, coarse run had moments, which died in the relaxation."]}, "run_times": {"relaxation_and_ground_state": ["The learned potential PET-MAD, first guess at the structure, which DFT may not use (8 atoms): 9 s on 4 vCPUs (AMD EPYC).", "r²SCAN single point, 17 runs (8 atoms): from 4 s (7×7×7 k-mesh, light settings) to 14 s (7×7×7 k-mesh, spin-polarised, light settings) on 4 vCPUs (AMD EPYC), summing to 2.2 min.", "r²SCAN single point (16 atoms, 216 k-points, spin-polarised, light settings): 20 s on 16 vCPUs (AMD EPYC).", "r²SCAN relaxation, 2 runs (8 atoms, 7×7×7 k-mesh, spin-polarised): 12 s (5 steps) and 13 s (4 steps) on 4 vCPUs (AMD EPYC).", "r²SCAN single point with band energies (8 atoms, 7×7×7 k-mesh, bands at 72 k-points): 8 s on 4 vCPUs (AMD EPYC).", "r²SCAN single point with density of states (8 atoms, 6×6×6 k-mesh, 12×12×12 k-mesh for the density of states): 10 s on 4 vCPUs (AMD EPYC).", "r²SCAN+SOC single point with density of states (8 atoms, 6×6×6 k-mesh, 12×12×12 k-mesh for the density of states): 13 s on 16 vCPUs (AMD EPYC).", "Together these used 21 vCPU-minutes."]}}